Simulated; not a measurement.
{"formula": "BN", "space_group": "F-43m", "property": "the electronic and static permittivities, Born charges and optical vibrations at Γ", "method": {"name": "the dielectric response, starting from the crystal as relaxed in HSE06", "program": "our DFT code", "run_in": "HSE06", "as_run": ["Our DFT code calculated the response to a field and the vibrations at Γ by perturbation theory in HSE06, for the relaxed crystal."], "by_quantity": ["birefringence: HSE06, of the electrons alone, at long wavelengths; in size", "refractive index: HSE06, of the electrons alone, at long wavelengths"], "in_general": "Perturbation theory gives the electronic permittivity and, except in most magnets, the Born charges. Where it can't take the ground state's functional, another stands in. Harmonic vibrations give the ions' part. Against measurements, r²SCAN's electronic permittivity was typically 5% off (HSE06's 2%), at worst 31% high or 66% low, and the top frequency 3%. Across 120 crystals, r²SCAN's static permittivity was typically 4% off below 20, and 21% above. Our DFT code gives the electrons' response and force constants. A repeat uses VASP. Our own scripts take slopes where runs give only forces or Berry phases, impose symmetry and sum rules, find the modes, and apply Gonze and Lee's formulas."}, "notes": ["Our DFT code calculated the response to a field and the vibrations at Γ by perturbation theory in HSE06, for the relaxed crystal."], "structure": {"cell": {"a": 3.596}, "sites": [["B", "4a", 0, 0, 0], ["N", "4c", 0.25, 0.25, 0.25]], "relaxed_in": "HSE06", "starting_structure": "a measured one from the Crystallography Open Database"}, "values": {"electronic_permittivity": 4.4, "static_permittivity": 6.7, "refractive_index": 2.097, "birefringence": 0, "lowest_optical_vibration_at_Γ_in_cm⁻¹": 1082, "highest_vibration_at_Γ_without_the_longitudinal_shift_in_cm⁻¹": 1082, "highest_vibration_at_Γ_with_the_longitudinal_shift_in_cm⁻¹": 1332}, "notes_on_the_results": {"notes": ["Electronic permittivity ε∞, with the ions held: 4.40. Well below the gap and above the vibrations, the mean gives a refractive index of 2.097.", "Born charges in e, as means over directions: B +1.95, N −1.95.", "Static permittivity, with the ions free and the cell held: 6.66. The ions' part comes from the vibration at 1082 cm⁻¹, whose kinetic energy is 56% B and 44% N.", "Optical vibrations at Γ, without the longitudinal shift, in cm⁻¹: 1082* (×3). Those marked * are infrared-active. With the field that a long polar wave brings, the highest frequency in any direction is 1332 cm⁻¹."]}, "run_times": {"this_calculation": ["Our DFT code, HSE06 DFPT Γ-point phonons with their ground state (2 atoms, 9×9×9 k-mesh): 11 s on 16 vCPUs (Intel Xeon).", "Our DFT code, HSE06 single point (2 atoms, 6×6×6 k-mesh): 1 s on 16 vCPUs (Intel Xeon).", "Our DFT code, HSE06 DFPT permittivity and Born charges with their ground state (2 atoms, 6×6×6 k-mesh, 6×6×6 k-mesh for the field's response in a reduced basis, 5×5×5 k-mesh for the exact exchange in that response): 58 s on 16 vCPUs (Intel Xeon).", "Together these used 19 vCPU-minutes."]}}